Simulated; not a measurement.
{"formula": "La3Au2Zn", "space_group": "Cmmm", "property": "electric field gradients and quadrupole couplings", "method": {"name": "r²SCAN", "program": "dft", "known_error": "These runs use's own PAW data, which differ from the ground state's."}, "notes": ["The gradients are for atoms at rest. Vzz is the tensor's principal value of largest size. A coupling is the size of eQVzz/h, for the isotope's tabulated quadrupole moment Q (Stone, IAEA, INDC(NDS)-0833, 2021). A site's number counts its element's sites in the structure's order.", "Spin–orbit coupling is left out, which can move the gradients at and beside Au. In our tests it moved some heavy elements' by next to nothing, and Bi's in Bi₂Se₃ by over half."], "caution": "Some of these results are doubtful; see the notes after them.", "structure": {"cell": {"a": 5.284, "b": 16.01, "c": 3.798}, "sites": [["La", "2a", 0, 0, 0], ["La", "4i", 0, 0.3298, 0], ["Au", "4j", 0, 0.157, 0.5], ["Zn", "2c", 0.5, 0, 0.5]], "relaxed_in": "r²SCAN", "starting_structure": "a calculated one from the Alexandria database"}, "values": {"sites": {"La1": {"Vzz_1e21_V_per_m2": 2.74, "asymmetry": 0.76, "isotope": "139La", "quadrupole_coupling_size_MHz": 13.7, "highest_NQR_line_MHz": 2.74}, "La2": {"Vzz_1e21_V_per_m2": 2.51, "asymmetry": 0.46, "isotope": "139La", "quadrupole_coupling_size_MHz": 12.5, "highest_NQR_line_MHz": 2.62}, "Au": {"Vzz_1e21_V_per_m2": -5.83, "asymmetry": 0.57, "Vzz_axis": "along a", "isotope": "197Au", "quadrupole_coupling_size_MHz": 77.1, "highest_NQR_line_MHz": 40.6}, "Zn": {"Vzz_1e21_V_per_m2": 1.74, "asymmetry": 0.37, "isotope": "67Zn", "quadrupole_coupling_size_MHz": 5.13, "highest_NQR_line_MHz": 1.5}}}, "ground_state": {"method": "r²SCAN", "program": "dft", "energy_above_hull_meV_per_atom": 39, "magnetic_order": "none"}, "notes_on_the_results": {"notes": ["By Löwdin's projections in the DFT code, Au's d orbitals hold 9.59 electrons, and dxy + dx²−y² − (dxz + dyz)/2 − dz² is 0.00, with z along the axis of Vzz. These counts move charge from anions to cations, so they compare only between sites with like neighbours, and to about 0.03 electron. A positive imbalance makes Vzz more positive, but uneven p orbitals, which aren't counted, often outweigh it.", "The gradient at Au is less sure than the known error says. Those of linear gold(I) were 11 to 38% too small, and those of square-planar gold(III) up to 1.9 mm/s off, most of all where the measured one is near zero.", "At La1, La2 and Zn, a coarser mesh of k-points may change the gradient by up to a quarter, or by 0.04 × 10²¹ V/m² where it is small."]}, "run_times": {"this_property": ["r²SCAN single point with electric field gradients (6 atoms, 2,496 k-points): 2.0 min on 4 vCPUs (Intel Xeon).", "r²SCAN single point with electric field gradients on a coarser k-mesh as a check (6 atoms, 1,188 k-points): 41 s on 4 vCPUs (Intel Xeon).", "r²SCAN single point (6 atoms, 560 k-points): 29 s on 4 vCPUs (AMD EPYC).", "Together these used 13 vCPU-minutes."]}}